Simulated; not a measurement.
{"formula": "In2Se3", "space_group": "Cc", "property": "band gap under pressure", "method": {"name": "r²SCAN+rVV10, from cells of slightly less and more volume with the shape and atoms relaxed, at 0 K", "program": "dft", "known_error": "In our tests of r²SCAN on nine mostly stiff crystals without moments, the gap's dE/d ln V was on average 1.0 eV from the measured one and its dE/dP 7 meV per GPa, though a soft crystal's error per GPa can be many times that."}, "caution": "Some of these results are doubtful; see the notes after them.", "structure": {"cell": {"a": 7.093, "b": 12.275, "c": 7.077, "beta": 109.23}, "sites": [["In", "4a", 0, 0.0847, 0], ["In", "4a", 0.0281, 0.2558, 0.5036], ["Se", "4a", 0.1249, 0.4243, 0.3517], ["Se", "4a", 0.138, 0.2669, 0.8956], ["Se", "4a", 0.1781, 0.0801, 0.3912]], "relaxed_in": "r²SCAN+rVV10", "starting_structure": "a calculated one from the Alexandria database"}, "values": {"gap_slope_with_pressure_meV_per_GPa": -15.1, "gap_slope_with_log_volume_eV": 0.42, "least_direct_gap_slope_with_log_volume_eV": 0.42, "hydrostatic_bulk_modulus_GPa": 28.0}, "measured": ["Measured on In2Se3 (beta' (monoclinic, layered), C2/m): bulk modulus 41.7 GPa (powder, synchrotron XRD in diamond anvil cell)."], "ground_state": {"method": "r²SCAN+rVV10", "program": "dft", "energy_above_hull_meV_per_atom": 9, "band_gap_eV": 1.01, "magnetic_order": "none"}, "notes_on_the_results": {"notes": ["With 2% less and more volume (steps of 0.02 in ln V), and the shape and atoms relaxed, the pressure changes by +0.60 and −0.52 GPa, which is a bulk modulus of 28.0 GPa. Each 1% of volume changes a by 0.29%, b by 0.42% and c by 0.26%, and the angles too.", "The r²SCAN+rVV10 gap changes by −6 meV when squeezed and by +11 meV when stretched, so dE/d ln V is 0.42 eV and dE/dP is −15.1 meV per GPa. The two sides differ, so that slope is rough.", "The gap stays direct, so the least direct gap has nearly the same slope.", "A slope of under 1 eV in the volume is within the method's error, so even its sign is unsure.", "The remaining notes are on the crystal's structure and ground state.", "The crystal lies 9 meV per atom above another structure of this formula, one built by analogy with a form of In₂S₃, in space group I4_1/amd.", "At its size, the gap in r²SCAN+rVV10 is typically 20 to 40% too narrow, by our tests, and can be under half the real one."]}, "run_times": {"this_property": ["r²SCAN+rVV10 relaxation in a fixed cell, 9 runs (10 atoms, 135 k-points): from 26 s (3 steps) to 35 s (5 steps) on 16 vCPUs (AMD EPYC), summing to 4.6 min.", "r²SCAN+rVV10 single point with band energies (10 atoms, 84 k-points, bands at 24 k-points): 10 s on 16 vCPUs (AMD EPYC).", "r²SCAN+rVV10 single point with band energies, 2 runs (10 atoms, 36 k-points, bands at 24 k-points): 15 to 16 s each on 4 vCPUs (AMD EPYC).", "Together these used 78 vCPU-minutes."]}}